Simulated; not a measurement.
{"film": "amorphous InGaZnO₄ of low density (5.53 g/cm³)", "defect": "one added H", "method": "Plane-wave PAW DFT in VASP 6.6.1, with the potentials In_d, Ga_d_GW, Zn, O and H, at 450 eV, in a periodic amorphous cell of about 72 metal atoms, made self-consistent at the one k-point (¼, ¼, ¼). Each run begins with a rough one in PBEsol, which in a charged cell gives a BRMIX warning, as it starts from neutral atoms. Every run is a single point at a structure that r²SCAN relaxed in our DFT code, in a cell that a learned potential had quenched. A defect's structure is a minimum from a search about one site. It needn't be the lowest there, nor its charge the stable one. The cell has one defect for about 100 O, and a uniform background cancels any charge. Its O are matched to the perfect film's by the least movement, which also names any vacant site, and a distance from the defect is from the nearest of that site and its H. r²SCAN and LAK are meta-GGAs, and HSE06 is a screened hybrid. A shift is a core electron's binding energy, as XPS sees it, less its element's mean in the perfect cell. An initial-state shift has no hole, and is that of the depth of r²SCAN's 1s level, for the metals too. A shift with the hole comes from the cost in total energy of taking an electron from one atom's O 1s, In 3d, Ga 2p or Zn 2p shell and out of the cell, while the valence electrons relax, without spin, and the atoms and the other core electrons are held. That cost less the 1s level's depth is set against its mean over eight O, or two atoms of that metal, drawn at random from the perfect cell, and the difference is added to the initial-state shift. A defect's cell is aligned with the perfect one on the levels of the half of the atoms that lie furthest from the defect. The atoms described are any hydroxyl's O, the nearest metal to any H on metal and, where electrons are trapped, the nearby metal or pair of metals whose spheres gain most s electrons in r²SCAN. Beside an H, those must also match the metals that hold the electrons in our DFT code. If that leaves no O or no metal, the most changed one is added, which is that within 4 Å whose 1s level the defect moves most, up or down. In, Ga and Zn count as bonded to O within 2.65, 2.35 and 2.5 Å, and to H within 2.45, 2.2 and 2.25, and H to O within 1.3.", "film's_making": "The film is modelled by 8 cubic, periodic and stoichiometric cells of 168 atoms, with no surface and no hydrogen of their own. A learned potential cooled each from a melt, at 10 K/ps from 1,900 to 700 K, in a swollen box that it then released, which left it less dense, with wider voids. r²SCAN relaxed the cells to zero pressure, though a cube keeps a shear stress of about 1 GPa, and aged them: it put a vacancy (neutral, and +2) or a proton at each O, or a hydride beside each metal atom, relaxed, undid that and relaxed again, and kept any form that was over 0.04 eV lower with no O–O or metal–metal bond. A wider search can still find lower ones. A sputtered or ALD film isn't made so, and its structure may differ.", "known_errors": "An initial-state shift can have the wrong sign beside a defect: in our first 450 or so defects, r²SCAN's hole added 0.4 to 1.0 eV at a hydroxyl, and took 0.3 to 1.0 eV from a metal with trapped electrons, 0.2 ± 0.1 from a hydride's metal and 0.1 ± 0.2 from an O beside a vacancy. Beside a charged defect that was alone, with no free carriers, the shifts would be roughly 0.2 eV higher for each positive charge and lower for each negative one, which can be 100% of them, and that isn't added. The few drawn atoms leave the zero of the shifts with a hole unsure by about 0.04 eV, or 8% of a shift of 0.5 eV. In five defects' cells, a cutoff of 600 eV or four k-points moved r²SCAN's shifts by at most 0.01 eV, or 2% of their mean size. Between gases, such shifts were within about 5% of those of PySCF with all electrons, though each metal had only two or three gases. No larger cell was tried, and no second code has repeated a film.", "lab_check": "Against hydroxyls' measured O 1s shifts in eight crystalline hydroxides and oxyhydroxides, r²SCAN's were 14% (0.16 eV) off on average, mostly too small, which passes our bar of 25%. LAK's and HSE06's were 12% off. In amorphous InGaZnO₄, ZnGa₂O₄ and ZnAl₂O₄, seven separations of O 1s from a metal's line, less the same in that metal's own oxide, were 92% (0.23 eV) off in r²SCAN, which misses that bar, though the sources themselves scatter by 0.1 to 0.3 eV. The shifts of metal–metal bonds in GaSe and InSe had the right sign and were 33% too small, but are too few for a test. No shift at a vacancy or a hydride was checked.", "series": "XPS shifts: added H atoms in amorphous InGaZnO₄ of low density (5.53 g/cm³)", "cell": {"name": "cell 7, site 147", "atoms_with_no_defect": "In24 Ga24 Zn24 O96", "side_Å": 13.14, "film's_density_g/cm³": 5.53}, "charge": "+1", "hydrogen_is": "a hydroxyl", "atoms_within_4_Å_of_the_defect_or_described_below,_by_their_numbers_in_this_cell,_xyz_in_Å": "H 168: 0.00 0.00 0.00; O 89: -0.17 -0.11 -0.95; Zn 51: -2.02 0.34 -1.47; O 147: -0.82 -0.35 2.54; O 93: 2.24 1.38 -0.72; Ga 25: 1.59 0.46 -2.17; In 19: 0.17 -2.21 -1.69; O 81: 2.15 -1.61 -1.07; Zn 49: 1.42 2.45 0.62; O 123: -1.51 -2.53 -0.14; Zn 68: -1.66 -1.79 1.67; Zn 64: 1.14 -0.23 2.86; O 94: 1.35 1.65 2.44; O 127: 0.12 3.17 -0.68; Ga 36: 2.15 -2.59 0.53; O 160: 2.03 -1.79 2.09; O 143: 0.74 -0.75 -3.34; O 142: -2.96 1.85 -0.62; O 162: -1.36 1.68 -2.90; O 79: -1.30 2.98 2.04; Ga 43: -0.03 2.99 -2.49; O 124: 0.82 -3.82 -0.14; O 85: -3.05 -1.06 -2.25; In 10: -1.78 3.52 0.09", "atoms": [{"line": "O 1s of atom 89", "is": "a hydroxyl's O", "neighbours_(and_how_many_O_each_metal_has)": "Zn at 1.97 Å (4 O), Ga at 2.21 Å (5 O), In at 2.25 Å (6 O); H at 0.968 Å", "from_the_defect_Å": 0.97, "in_the_perfect_film": "Zn at 1.90 Å (4 O), Ga at 1.96 Å (6 O), In at 2.09 Å (6 O)", "moved_from_there_Å": 0.15, "initial-state_shift_in_r²SCAN_eV": 1.28, "of_which_the_change_from_the_perfect_film_eV": 1.81, "shift_with_the_hole_eV": {"r²SCAN": 2.03, "LAK": 2.17, "HSE06": 2.06}}, {"line": "Zn 2p of atom 51", "is": "the most changed metal within 4 Å", "neighbours": "O at 1.91, 1.97, 1.97 and 2.07 Å; nearest metal In at 2.93 Å", "from_the_defect_Å": 2.52, "in_the_perfect_film": "O at 1.90, 1.97, 2.00 and 2.10 Å; nearest metal In at 2.99 Å", "moved_from_there_Å": 0.16, "initial-state_shift_in_r²SCAN_eV": 0.41, "of_which_the_change_from_the_perfect_film_eV": 0.43, "shift_with_the_hole_eV": {"r²SCAN": 0.39, "LAK": 0.4, "HSE06": 0.4}}], "other_atoms_within_4_Å": {"columns": "the atom (and its neighbours), its distance from the defect in Å, its initial-state shift in r²SCAN, and the change in that from the perfect film, in eV", "rows": ["O 147 (GaZn2) 2.69 -0.08 0.13", "O 93 (Ga2Zn) 2.72 -0.37 0.23", "Ga 25 (5 O, was 6 O) 2.73 0.42 0.39", "In 19 (6 O) 2.79 0.86 0.39", "O 81 (InGa2, was InGa3) 2.89 0.55 0.15", "Zn 49 (4 O) 2.90 -0.05 0.10", "O 123 (In3Zn) 2.95 0.09 0.17", "Zn 68 (4 O) 2.96 0.27 0.01", "Zn 64 (4 O) 3.09 -0.15 0.12", "O 94 (InGaZn2) 3.24 -0.02 0.00", "O 127 (InGaZn) 3.25 -0.08 0.03", "Ga 36 (4 O) 3.41 0.32 0.10", "O 160 (GaZn2) 3.41 0.05 0.07", "O 143 (In2GaZn) 3.50 0.36 0.45", "O 142 (In2Zn2) 3.55 0.33 0.11", "O 162 (In2GaZn) 3.62 0.33 0.19", "O 79 (InGa2) 3.84 0.33 0.02", "Ga 43 (4 O) 3.89 0.36 0.12", "O 124 (In3Ga) 3.91 0.64 0.08", "O 85 (In2Zn) 3.94 0.00 0.17", "In 10 (5 O) 3.95 0.00 0.09"]}, "initial-state_shifts_in_r²SCAN_of_the_cell's_95_O_other_than_a_hydroxyl's": {"mean_change_from_the_perfect_film_of_the_13_within_4_Å_eV": 0.14, "greatest_eV": {"here": 0.7, "at_the_same_sites_in_the_perfect_film": 0.65}, "number_over_+0.8_eV": {"here": 0, "at_the_same_sites_in_the_perfect_film": 0}}, "rough_addition_to_the_shifts_beside_the_defect_if_it_were_alone,_with_no_background_or_free_carriers,_as_a_point_charge_in_the_film's_calculated_static_permittivity_eV": 0.23, "mean_seconds_for_one_hole_on_16_vCPUs,_with_the_last_two_starting_from_r²SCAN's_orbitals": {"the start in PBEsol": 312, "r²SCAN": 554, "LAK": 658, "HSE06": 3110}, "run_times": ["r²SCAN ground state, with core levels and field gradients, in VASP, 2 runs (168 to 169 atoms): 681 to 742 s each on 16 vCPUs (Intel Xeon).", "single points with a core hole in r²SCAN, then LAK, then HSE06, in VASP, 2 runs (169 atoms): 3,826 to 5,446 s each on 16 vCPUs (AMD EPYC, Intel Xeon).", "LAK ground state, with core levels and field gradients, in VASP (169 atoms): 1,547 s on 16 vCPUs (Intel Xeon).", "HSE06 ground state, with core levels and field gradients, in VASP (169 atoms): 3,884 s on 16 vCPUs (AMD EPYC)."]}